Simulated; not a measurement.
{"formula": "IrAs2", "space_group": "P2_1/c", "property": "surface energy and band edges", "of": {"face": "(0 1 0)", "termination": "As, with Ir at 0.78 Å beneath it as cut"}, "method": {"name": "r²SCAN on a slab, with HSE06 for the band edges that are marked so", "program": "dft", "known_error": "In our tests on ten faces, ionisation energies were on average 0.4 eV off in HSE06 and 0.8 in r²SCAN, and up to 1.1 and 1.7 too low (MgO), and seven faces' affinities 0.3 and 0.4 eV off on average, and up to 0.9 and 1.2; the surface energy is untested."}, "notes": ["The band edges are the crystal's own, and leave out the face's states in the gap.", "The cut breaks 11.5 Ir–As (2.43 to 2.51 Å) bonds per nm², for the two new faces together.", "The slab is bare and stoichiometric. A learned potential (PET-OMat) chose its cut and starting positions, from which r²SCAN relaxed it, with its middle held. A reconstruction may have been missed.", "The values leave out spin–orbit coupling."], "structure": {"cell": {"a": 6.09, "b": 6.097, "c": 6.189, "beta": 112.89}, "sites": [["Ir", "4e", 0.2275, 0.0004, 0.2085], ["As", "4e", 0.1616, 0.1291, 0.8161], ["As", "4e", 0.3456, 0.6256, 0.1265]], "relaxed_in": "r²SCAN", "starting_structure": "a measured one from the Crystallography Open Database", "slab": {"atoms": 36, "thickness_A": 18.3, "surface_cell": {"a": 6.09, "b": 6.19, "gamma": 67.1}}}, "values": {"surface_energy_J_per_m2": 1.51, "ionisation_energy_eV": 5.6, "electron_affinity_eV": 4.69, "ionisation_energy_hse06_eV": 5.79, "electron_affinity_hse06_eV": 4.48, "gap_at_face_eV": 0.16, "filled_surface_states_above_valence_top_eV": 0.5, "empty_surface_states_below_conduction_bottom_eV": 0.25, "tensile_surface_stress_averaged_over_directions_N_per_m": 0.3, "outer_atoms_move_out_from_slab_middle_A": {"As": 0.04}}, "ground_state": {"method": "r²SCAN", "program": "dft", "energy_above_hull_meV_per_atom": 0, "magnetic_order": "none"}, "notes_on_the_results": {"notes": ["The band edges in HSE06 rest on its gap for the crystal, of 1.31 eV. In our tests on eight semiconductors of Ru or Ir, HSE06's gaps were 0.3 eV wider than measured on average, and r²SCAN's were the nearer in six.", "The remaining notes are on the crystal's structure and ground state.", "At its size, the gap in r²SCAN is typically 20 to 40% too narrow, by our tests, and can be under half the real one."]}, "run_times": {"this_property": ["The learned potential PET-OMat, first guess at the structure, which DFT may not use (12 atoms): 9 s on 4 vCPUs (AMD EPYC).", "The learned potential PET-OMat, screening and relaxations of candidate slabs, 3 runs (at most 128 atoms): from 33 s (1 face) to 5.2 min (14 faces) on 16 vCPUs, summing to 6.5 min.", "r²SCAN relaxation in a fixed cell, 2 runs (24 atoms, 16 k-points, cell with vacuum, 6 steps): 48 to 65 s each on 4 vCPUs.", "r²SCAN relaxation in a fixed cell (24 atoms, 36 k-points, cell with vacuum, 4 steps): 2.7 min on 16 vCPUs (Intel Xeon).", "r²SCAN single point, 4 runs: from 11 s (12 atoms, 150 k-points) to 64 s (12 atoms, 972 k-points) on 4 vCPUs (Intel Xeon), summing to 2.3 min.", "r²SCAN single point (24 atoms, 81 k-points, cell with vacuum): 4 s on one H100 GPU.", "r²SCAN relaxation in a fixed cell, 3 runs (36 atoms, cell with vacuum): from 24 s (16 k-points, 6 steps) to 93 s (36 k-points, 4 steps) on 16 vCPUs, summing to 3.0 min.", "r²SCAN relaxation in a fixed cell (24 atoms, 16 k-points, cell with vacuum, 6 steps): 6.3 min on 4 vCPUs (AMD EPYC 7571).", "r²SCAN single point, 5 runs (cell with vacuum): from 13 s (24 atoms, 16 k-points) to 3.3 min (36 atoms, 81 k-points) on 16 vCPUs (Intel Xeon), summing to 5.0 min.", "r²SCAN single point, 2 runs (24 atoms, 9 k-points, cell with vacuum): 12 to 15 s each on 4 vCPUs (AMD EPYC).", "r²SCAN single point with band energies, 2 runs (36 atoms, 25 k-points, cell with vacuum): 22 s (bands at 16 k-points) and 73 s (bands at 20 k-points) on 16 vCPUs.", "r²SCAN single point with band energies, 2 runs (12 atoms, bands at 1 k-point): 8 s (72 k-points) and 9 s (96 k-points) on 4 vCPUs (AMD EPYC).", "HSE06 single point with band energies (12 atoms, 72 k-points, bands at 5 k-points): 48 s on 16 vCPUs (AMD EPYC).", "HSE06 single point, 3 runs (24 atoms, cell with vacuum): from 75 s (9 k-points) to 2.3 min (16 k-points) on 16 vCPUs (Intel Xeon), summing to 4.9 min.", "Together these used 7.3 vCPU-hours and 4 s of an H100.", "These runs were for 3 cuts of its faces together."]}}